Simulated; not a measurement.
{"formula": "RbK2YF6", "space_group": "P2_1/c", "property": "refractive index and optical absorption", "method": {"name": "r²SCAN by independent particles, moved to HSE06's gap, without excitons, local fields, phonons or spin–orbit coupling", "program": "dft", "known_error": "In our tests on 54 crystals with direct gaps over 1.2 eV, it missed the refractive index measured below the gap by 3% on average, while Abbe numbers were about a quarter too high, and absorption near the edge was often only half the measured."}, "notes": ["The onsets rest on HSE06's gap, which is too narrow in such halides, and leave out excitons, which lower a real edge and so take back part of that error. In our tests on five, that gap lay from 1.5 eV under the measured edge of absorption to 0.3 above it.", "The remaining notes are on the crystal's structure and ground state.", "The gap of a halide in r²SCAN is typically 25 to 35% too narrow, by our tests."], "structure": {"cell": {"a": 6.371, "b": 6.747, "c": 10.907, "beta": 123.69}, "sites": [["Rb", "2a", 0, 0, 0], ["K", "4e", 0.217, 0.0478, 0.7311], ["Y", "2d", 0.5, 0, 0.5], ["F", "4e", 0.1763, 0.1608, 0.464], ["F", "4e", 0.2471, 0.7442, 0.4036], ["F", "4e", 0.4105, 0.0918, 0.2846]], "relaxed_in": "r²SCAN", "starting_structure": "a calculated one from the Alexandria database"}, "values": {"refractive_index_at_long_wavelengths": 1.4, "electronic_permittivity": 1.96, "refractive_index_at_589_nm": 1.41, "birefringence_at_long_wavelengths": 0.006, "birefringence_at_589_nm": 0.006, "abbe_number": 97, "onset_of_direct_absorption_at_1_per_μm_eV": 8.65, "onset_above_band_gap_eV": 0.18, "onset_of_direct_absorption_at_10_per_μm_eV": 9.46, "direct_absorption_at_589_nm_per_μm": 0, "efficiency_of_an_ideal_solar_cell_0.5_μm_thick_by_direct_absorption_percent": 0.0}, "ground_state": {"method": "r²SCAN", "program": "dft", "energy_above_hull_meV_per_atom": 28, "magnetic_order": "none"}, "notes_on_the_results": {"notes": ["Every transition is moved up by 1.32 eV, which makes the least direct gap 8.58 eV, as in HSE06. The band gap in HSE06 is 8.47 eV, and without phonons nothing is absorbed between the two.", "The transition across r²SCAN's least direct gap, at Γ, is forbidden or nearly so: its Kane energy 2|p|²/m is under 0.01 eV. The first transition at that point whose mean Kane energy is 1 eV or more lies 0.06 eV higher.", "The polarisations' onsets lie close together: their spread, from where one reaches 1 per μm to where all do, is 0.04 eV.", "Up to 16 eV, the mean ε₂, smoothed by 0.1 eV, has peaks of 2.9 at 11.0 eV, 1.7 at 13.0 eV and 1.6 at 14.7 eV."]}, "run_times": {"this_property": ["HSE06 single point with band energies (20 atoms, 18 k-points, bands at 7 k-points): 27 s on 16 vCPUs (Intel Xeon).", "r²SCAN single point with independent-particle optics (20 atoms, 48 k-points, 24-point k-mesh for the optics, 178 bands, k·p interpolation between the k-points): 2.2 min on 4 vCPUs (Intel Xeon).", "r²SCAN single point with independent-particle optics (20 atoms, 48 k-points, 1 k-point for the optics, 65 empty bands): 64 s on 4 vCPUs (Intel Xeon).", "Together these used 20 vCPU-minutes."]}}